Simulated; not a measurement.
{"formula": "BaAgPS4", "space_group": "I-4", "property": "refractive index and optical absorption", "method": {"name": "r²SCAN+rVV10 by independent particles, moved to HSE06's gap, without excitons, local fields, phonons or spin–orbit coupling", "program": "dft", "known_error": "In our tests on 54 crystals with direct gaps over 1.2 eV, it missed the refractive index measured below the gap by 3% on average, while Abbe numbers were about a quarter too high, and absorption near the edge was often only half the measured."}, "notes": ["Local fields, which are strong in a molecule or a molecular ion, would lower the index most along its bonds, and can halve the birefringence.", "The onsets share the error of HSE06's gap. In our tests on 80 compounds of Cu or Ag, HSE06 missed the measured gap by 0.35 eV on average, and was usually too narrow.", "Coordinates of k are in the reciprocal axes of the conventional cell.", "The remaining notes are on the crystal's structure and ground state.", "r²SCAN+rVV10 puts Cu's and Ag's filled d levels too high, so such a compound's gap is typically 0.6 to 1.1 eV too narrow, and can close."], "values": {"refractive_index_at_long_wavelengths": 2.17, "electronic_permittivity": 4.7, "refractive_index_at_589_nm": 2.27, "refractive_index_at_589_nm_by_polarisation": {"across c": 2.33, "along c": 2.12}, "birefringence_at_long_wavelengths": 0.189, "birefringence_at_589_nm": 0.213, "abbe_number": 16, "onset_of_direct_absorption_at_1_per_μm_eV": 3.37, "onset_above_band_gap_eV": 0.02, "onset_of_direct_absorption_at_10_per_μm_eV": 3.88, "direct_absorption_at_589_nm_per_μm": 0, "efficiency_of_an_ideal_solar_cell_0.5_μm_thick_by_direct_absorption_percent": 1.8}, "structure": {"cell": {"a": 7.211, "c": 7.56}, "sites": [["Ag", "2a", 0, 0, 0], ["Ba", "2b", 0, 0, 0.5], ["P", "2c", 0, 0.5, 0.25], ["S", "8g", 0.1394, 0.295, 0.1162]], "relaxed_in": "r²SCAN+rVV10", "starting_structure": "a calculated one from the Alexandria database"}, "ground_state": {"method": "r²SCAN+rVV10", "program": "dft", "energy_above_hull_meV_per_atom": 140, "magnetic_order": "none"}, "notes_on_the_results": {"notes": ["Every transition is moved up by 0.79 eV, which makes the least direct gap 3.37 eV, as in HSE06. That is also its band gap, to within 0.02 eV.", "The transition across r²SCAN+rVV10's least direct gap, at a point near k = (0.16, 0.82, 0), is weak: its Kane energy 2|p|²/m is 0.23 eV, as a mean over polarisations (0.34 across c and 0.01 along c). The first transition at that point whose mean Kane energy is 1 eV or more lies 1.65 eV higher.", "The polarisations' onsets lie close together: their spread, from where one reaches 1 per μm to where all do, is 0.06 eV.", "Up to 10 eV, the mean ε₂, smoothed by 0.1 eV, has peaks of 1.9 at 4.1 eV, 7.3 at 5.4 eV and 5.2 at 9.3 eV."]}, "run_times": {"this_property": ["HSE06 single point with band energies (7 atoms, 4×4×4 k-mesh, bands at 3 k-points): 15 s on 16 vCPUs (AMD EPYC).", "r²SCAN+rVV10 single point with independent-particle optics (7 atoms, 96 k-points, 48-point k-mesh for the optics, 70 bands, k·p interpolation between the k-points): 26 s on 4 vCPUs (AMD EPYC).", "r²SCAN+rVV10 single point with independent-particle optics (7 atoms, 96 k-points, 1 k-point for the optics, 21 empty bands): 21 s on 4 vCPUs (AMD EPYC).", "Together these used 7.1 vCPU-minutes."]}}